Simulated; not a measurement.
{"formula": "BaSeS", "space_group": "Cmcm", "property": "relaxed structure and formation energy", "method": {"name": "r²SCAN+rVV10", "program": "dft", "known_error": "On layered crystals in our tests, it missed measured formation enthalpies by 0.08 eV per atom and volumes by 1.9% on average. Its competing phases and elements may have used one too. Put on one zero, their energies agreed within 0.13 meV per atom in nine of ten, but about one magnetic run in fifty ended in another state."}, "notes": ["A learned potential took the relaxation's first steps, and DFT finished it. No distortion of lower symmetry was looked for, except any that an order of spins or orbitals brings, so the crystal may be unstable against one.", "The hull is built from a list of measured and predicted phases of these elements, in the same method. Most of those were relaxed by a learned potential and then loosely by DFT, which in a few left the potential's cell as it was.", "The formation energy is relative to bcc Ba, trigonal Se and orthorhombic S₈.", "Our list of phases has no other structure of this formula, so none was compared.", "The gap in r²SCAN+rVV10 is typically 20 to 30% too narrow, by our tests."], "values": {"formation_energy_eV_per_atom": -1.621, "energy_above_hull_meV_per_atom": 55, "cohesive_energy_eV_per_atom": 4.29, "band_gap_eV": 1.26, "gap_is_direct": false, "least_direct_gap_eV": 1.4, "density_g_per_cm3": 4.56, "volume_Å3_per_atom": 30.17, "magnetic_order": "none", "dimensions_of_bonding": 2, "is_polar": false, "nearest_neighbours_Å": {"Se–S": 2.28, "Ba–S": 3.21}, "neighbours": {"Ba": "5 S (4 at 3.21 and 1 at 3.29 Å) and 4 Se at 3.38 Å", "Se": "1 S at 2.28 Å and 4 Ba at 3.38 Å", "S": "1 Se at 2.28 Å and 5 Ba (4 at 3.21 and 1 at 3.29 Å)"}, "lowest_mixture_of_other_formulas": [{"formula": "BaS", "space_group": "Fm-3m", "share_of_atoms": 0.333, "formation_energy_eV_per_atom": -2.448, "structure_is_from": "the Materials Project"}, {"formula": "BaSe3", "space_group": "P-42_1m", "share_of_atoms": 0.333, "formation_energy_eV_per_atom": -1.266, "structure_is_from": "the Materials Project"}, {"formula": "BaSeS2", "space_group": "P-42_1m", "share_of_atoms": 0.333, "formation_energy_eV_per_atom": -1.312, "structure_is_from": "OQMD"}], "energy_above_that_mixture_meV_per_atom": 55}, "structure": {"cell": {"a": 4.366, "b": 19.017, "c": 4.361}, "sites": [["Ba", "4c", 0, 0.1399, 0.25], ["Se", "4c", 0, 0.4325, 0.25], ["S", "4c", 0, 0.3127, 0.25]], "relaxed_in": "r²SCAN+rVV10", "before_relaxation": {"source": "a calculated one from the Alexandria database", "space_group": "Cmcm", "cell": {"a": 4.425, "b": 19.532, "c": 4.407}, "sites": [["Ba", "4c", 0, 0.1391, 0.25], ["Se", "4c", 0, 0.4328, 0.25], ["S", "4c", 0, 0.3149, 0.25]]}}, "notes_on_the_results": {"notes": ["Through its 5 S, Ba shares edges with 8 Ba, and corners with 4 Ba (Ba–S–Ba 147°). That count leaves out Se.", "The strongest bonds, judged by their lengths, form layers, and the shortest contact between those is Se–Se at 3.37 Å.", "No moments survive from a start with parallel spins.", "The band gap is indirect, from a point near k = (0.34, 0, 0) to a point near k = (0, 0.33, 0). The least direct gap lies at a point near k = (0, 0.13, 0). Here k is in the reciprocal axes of the conventional cell."]}, "run_times": {"relaxation_and_ground_state": ["The learned potential PET-MAD, first guess at the structure, which DFT may not use (6 atoms): 21 s on 4 vCPUs (AMD EPYC).", "r²SCAN+rVV10 single point (6 atoms, 60 k-points, spin-polarised): 9 s on 4 vCPUs (AMD EPYC).", "r²SCAN+rVV10 relaxation (6 atoms, 60 k-points, 7 steps): 14 s on 4 vCPUs (AMD EPYC).", "r²SCAN+rVV10 relaxation (6 atoms, 200 k-points, 2 steps): 6 s on 16 vCPUs (AMD EPYC).", "r²SCAN+rVV10 single point with band energies, 4 runs (6 atoms, 60 k-points): from 9 s (bands at 33 k-points) to 14 s (bands at 77 k-points) on 4 vCPUs (AMD EPYC), summing to 44 s.", "Together these used 7.5 vCPU-minutes."]}}